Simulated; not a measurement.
{"formula": "C17H17NO", "space_group": "P2_1", "property": "relaxed structure and formation energy", "method": {"name": "r²SCAN+rVV10", "program": "dft", "known_error": "On molecular and organic crystals with hydrogen in our tests, none with a Hubbard U, it put 14 formation energies 0.1 eV per atom below their measured enthalpies, and made volumes 5% too small, on average. Its competing phases and elements may have used any of our builds. Put on one zero, their energies agreed within 0.13 meV per atom in nine of ten, but about one magnetic run in fifty ended in another state."}, "notes": ["The hull is built from a list of measured and predicted phases of these elements, in the same method. Most of those were relaxed by a learned potential and then loosely by DFT, which in a few left the potential's cell as it was.", "The formation energy leaves out zero-point energy, which matters with so much hydrogen, and in our tests those of compounds rich in N–H bonds lay 0.06 to 0.19 eV per atom below their measured enthalpies.", "The cohesive energy is relative to free atoms, and not to free molecules.", "An organic compound can lie far above the hull and still keep, since its bonds change only over high barriers.", "The groups are judged by their atoms' distances, and leave out bonds to metals.", "A label such as C1 counts that element's sites, in the structure's order.", "The formation energy is relative to graphite, H₂ molecules, O₂ molecules and N₂ molecules.", "Our list of phases has no other structure of this formula, so none was compared.", "In a crystal of molecules, the gap in r²SCAN+rVV10 was typically 35 to 45% narrower than by G₀W₀ in our tests."], "values": {"formation_energy_eV_per_atom": -0.084, "energy_above_hull_meV_per_atom": 154, "cohesive_energy_eV_per_atom": 5.04, "band_gap_eV": 3.01, "gap_is_direct": true, "least_direct_gap_eV": 3.01, "density_g_per_cm3": 1.29, "volume_Å3_per_atom": 9.0, "magnetic_order": "none", "covalent_groups_of_non_metals_per_formula_unit": {"C17H17NO": 1}, "dimensions_of_bonding": 0, "is_polar": true, "nearest_neighbours_Å": {"H–N": 1.02, "C–H": 1.08, "C–O": 1.24, "C–C": 1.34}, "neighbours": {"C1, C8 and C10": "3 C at 1.38 to 1.51 Å", "C2, C5, C6, C7, C9, C11, C12, C13, C14, C15 and C17": "1 H at 1.08 to 1.09 Å and 2 C at 1.34 to 1.48 Å (C–C–C 120 to 125°)", "C3": "1 O at 1.24 Å, 1 N at 1.35 Å and 1 C at 1.47 Å", "C4": "2 H at 1.09 Å (108° apart), 1 N at 1.45 Å and 1 C at 1.51 Å (N–C–C 113°)", "C16": "3 H (1 at 1.09 and 2 at 1.10 Å) and 1 C at 1.48 Å", "H1": "1 N at 1.02 Å, facing 1 O at 1.82 Å (N–H···O 165°)", "H2, H3, H4, H5, H6, H7, H8, H9, H10, H11, H12, H13, H14, H15, H16 and H17": "1 C at 1.08 to 1.10 Å", "O": "1 C at 1.24 Å", "N": "1 H at 1.02 Å and 2 C at 1.35 and 1.45 Å (C–N–C 123°)"}, "lowest_mixture_of_other_formulas": [{"formula": "CH4", "space_group": "I-43m", "share_of_atoms": 0.417, "formation_energy_eV_per_atom": -0.258, "structure_is_from": "the Materials Project"}, {"formula": "C", "share_of_atoms": 0.389}, {"formula": "NH3·H2O", "space_group": "Pbca", "share_of_atoms": 0.194, "formation_energy_eV_per_atom": -0.675}], "energy_above_that_mixture_meV_per_atom": 154}, "structure": {"cell": {"a": 7.26, "b": 4.755, "c": 18.765, "beta": 90.58}, "sites": [["C", "2a", -0.0091, 0, 0.1811], ["C", "2a", 0.0203, 0.1675, 0.9173], ["C", "2a", 0.0484, 0.2328, 0.3589], ["C", "2a", 0.103, 0.6377, 0.7567], ["C", "2a", 0.1019, 0.3005, 0.8585], ["C", "2a", 0.1195, 0.1026, 0.4245], ["C", "2a", 0.1552, 0.7367, 0.0632], ["C", "2a", 0.173, 0.0775, 0.1615], ["C", "2a", 0.2183, 0.2506, 0.4727], ["C", "2a", 0.2547, 0.9451, 0.1011], ["C", "2a", 0.2745, 0.2865, 0.1984], ["C", "2a", 0.2901, 0.1362, 0.538], ["C", "2a", 0.3972, 0.2831, 0.5835], ["C", "2a", 0.4332, 0.0272, 0.0801], ["C", "2a", 0.4471, 0.3626, 0.1762], ["C", "2a", 0.4736, 0.173, 0.6516], ["C", "2a", 0.4727, 0.7329, 0.8833], ["H", "2a", -0.0186, 0.8415, 0.3226], ["H", "2a", 0.0908, 0.8665, 0.7593], ["H", "2a", 0.0955, 0.0094, 0.9472], ["H", "2a", 0.0906, 0.8809, 0.4324], ["H", "2a", 0.2199, 0.6307, 0.0187], ["H", "2a", 0.2499, 0.586, 0.7593], ["H", "2a", 0.2422, 0.2475, 0.8444], ["H", "2a", 0.2143, 0.3931, 0.2437], ["H", "2a", 0.2468, 0.4709, 0.4616], ["H", "2a", 0.2534, 0.92, 0.5508], ["H", "2a", 0.3356, 0.7939, 0.8997], ["H", "2a", 0.3755, 0.6632, 0.3494], ["H", "2a", 0.4333, 0.4982, 0.5695], ["H", "2a", 0.421, -0.0372, 0.6634], ["H", "2a", 0.4396, 0.3137, 0.6958], ["H", "2a", 0.4944, 0.9236, 0.0344], ["H", "2a", 0.479, 1.0269, 0.7956], ["O", "2a", 0.0578, 0.4902, 0.3474], ["N", "2a", -0.0277, 0.0513, 0.3117]], "relaxed_in": "r²SCAN+rVV10", "before_relaxation": {"source": "a measured one from the Crystallography Open Database", "space_group": "P2_1", "cell": {"a": 7.522, "b": 4.83, "c": 19.125, "beta": 91.47}, "sites": [["C", "2a", 0.0031, 0, 0.1837], ["C", "2a", 0.0198, 0.1756, 0.9127], ["C", "2a", 0.0639, 0.2427, 0.3597], ["C", "2a", 0.079, 0.6411, 0.755], ["C", "2a", 0.0933, 0.3062, 0.8539], ["C", "2a", 0.133, 0.1232, 0.4255], ["C", "2a", 0.1433, 0.7376, 0.0665], ["C", "2a", 0.1764, 0.068, 0.1623], ["C", "2a", 0.2214, 0.2664, 0.4737], ["C", "2a", 0.2471, 0.9371, 0.1027], ["C", "2a", 0.2843, 0.2714, 0.1971], ["C", "2a", 0.2906, 0.163, 0.5391], ["C", "2a", 0.3874, 0.3019, 0.5853], ["C", "2a", 0.4194, 0.0091, 0.0808], ["C", "2a", 0.4469, 0.3362, 0.1744], ["C", "2a", 0.4608, 0.1974, 0.6535], ["C", "2a", 0.4846, 0.7032, 0.8845], ["H", "2a", 0.0067, 0.8877, 0.3224], ["H", "2a", 0.0672, 0.8398, 0.7606], ["H", "2a", 0.0864, 0.0439, 0.9373], ["H", "2a", 0.1133, 0.936, 0.4337], ["H", "2a", 0.189, 0.6486, 0.0278], ["H", "2a", 0.205, 0.5982, 0.7551], ["H", "2a", 0.2077, 0.2607, 0.8406], ["H", "2a", 0.2412, 0.361, 0.2362], ["H", "2a", 0.2406, 0.4528, 0.4643], ["H", "2a", 0.2646, 0.98, 0.5499], ["H", "2a", 0.3719, 0.7496, 0.8996], ["H", "2a", 0.4119, 0.6891, 0.3481], ["H", "2a", 0.4127, 0.485, 0.5743], ["H", "2a", 0.4146, 0.0157, 0.6622], ["H", "2a", 0.4269, 0.3201, 0.6903], ["H", "2a", 0.4667, 0.9218, 0.0421], ["H", "2a", 0.4856, 0.97, 0.8021], ["O", "2a", 0.066, 0.4939, 0.3486], ["N", "2a", 0.0004, 0.0611, 0.3125]]}}, "measured": ["Measured at an unlisted temperature: a = 7.522 Å, b = 4.830 Å, c = 19.125 Å and β = 91.47° (Mori et al., Crystal Growth & Design, 2007; COD 4504353). The relaxed volume is 6.7% smaller. In the measured cell, the relaxed fractional coordinates put every atom but H within 0.22 Å of its measured place, and every H within 0.36 Å. A measured place of H is often rough, above all where it was found with X-rays, which hardly see H and put it too near the atom that it is bonded to."], "notes_on_the_results": {"notes": ["DFT reaches this structure both by itself and after a learned potential has taken the relaxation's first steps. No distortion of lower symmetry was looked for, except any that an order of spins or orbitals brings, so the crystal may be unstable against one.", "Its volume ends 7% smaller than in the measured structure from which it began. The calculation leaves out thermal and zero-point expansion.", "The strongest bonds, judged by their lengths, form separate C₁₇H₁₇ON groups, and the shortest contact between those is H–O at 1.82 Å. Between atoms other than H it is O–N at 2.82 Å.", "No moments survive from a start with parallel spins.", "The band gap is direct, at Γ. The valence bands are as high at the zone-boundary point k = (0, 0, 0.5), to within 0.01 eV. Here k is in the reciprocal axes of the conventional cell."]}, "run_times": {"relaxation_and_ground_state": ["The learned potential PET-MAD, first guess at the structure, which DFT may not use (72 atoms): 57 s on 4 vCPUs (AMD EPYC).", "r²SCAN+rVV10 single point, 2 runs (72 atoms, 18 k-points, spin-polarised): 29 to 36 s each on 16 vCPUs (Intel Xeon).", "r²SCAN+rVV10 relaxation, 3 runs (72 atoms): from 25 s (70 k-points, 2 steps) to 75 s (12 k-points, 13 steps) on 16 vCPUs, summing to 2.2 min.", "r²SCAN+rVV10 single point with band energies, 3 runs (72 atoms, 16 k-points): from 19 s (bands at 17 k-points) to 25 s (bands at 45 k-points) on 16 vCPUs (AMD EPYC), summing to 64 s.", "Together these used 73 vCPU-minutes."]}}